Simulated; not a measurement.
{"formula": "C18H12Dy2O14", "space_group": "P-1", "property": "surface energy and band edges", "of": {"face": "(1 -1 1)", "terminations": ["H (out of CH2), with H (out of CH2) at 0.44 Å, 2 O (out of 3 O) at 0.85 Å, H at 0.96 Å, CH at 1.33 Å, C (out of CO) at 1.64 Å and DyCO2 at 1.99 Å beneath it as cut", "O (out of CO), with O (out of 3 O) at 0.75 Å, CH (out of CH2) at 1.11 Å, CH (out of CH2) at 1.54 Å and HO3 at 1.96 Å beneath it as cut"]}, "method": {"name": "r²SCAN+rVV10 on a slab", "program": "our DFT code"}, "notes": ["The cut isn't flat, but goes round some atoms.", "The cut breaks 3.7 Dy–O (2.33 to 2.37 Å) bonds per nm², besides 1.9 H···O (1.71 Å) hydrogen bonds, for the two new faces together.", "The slab's two sides differ, so its energy and stress are their means, and any pair of numbers is in the order of the terminations.", "The slab is bare and stoichiometric. A learned potential (PET-OMat) chose its cut.", "The remaining notes are on the crystal's structure and ground state.", "Dy is calculated as trivalent, with its 4f electrons held in the core, so their moment and levels are left out. Its PAW file is pslibrary's, regenerated with an added f projector that was set by agreement with VASP.", "The gap in r²SCAN+rVV10 is usually too narrow, but the 4f levels that are left out, above all Pr's and Tb's, can really lie inside a wide gap, and make the real one narrower still."], "caution": "Some of these results are doubtful; see the notes after them.", "values": {"mean_surface_energy_J_per_m2": null, "ionisation_energy_eV": null, "electron_affinity_eV": null}, "structure": {"cell": {"a": 7.028, "b": 7.487, "c": 10.1, "alpha": 75.06, "beta": 72.07, "gamma": 87.9}, "sites": [["Dy", "2i", 0.1862, 0.2844, 0.487], ["H", "2i", 0.2243, 0.4154, 0.1509], ["H", "2i", 0.1895, 0.8028, 0.0857], ["H", "2i", 0.3384, 0.3924, 0.8994], ["H", "2i", 0.2774, 0.6619, 0.3271], ["H", "2i", 0.4387, 0.8069, 0.8494], ["H", "2i", 0.4922, 0.5869, 0.3286], ["C", "2i", 0.0651, 0.4893, 0.8575], ["C", "2i", 0.126, 0.4508, 0.0851], ["C", "2i", 0.1296, 0.464, 0.7095], ["C", "2i", 0.1905, 0.4395, 0.9436], ["C", "2i", 0.2124, 0.9886, 0.2761], ["C", "2i", 0.3264, 0.8879, 0.0478], ["C", "2i", 0.3602, 0.9971, 0.1322], ["C", "2i", 0.419, 0.9286, 0.5569], ["C", "2i", 0.4655, 0.89, 0.916], ["O", "2i", 0.0354, 0.5326, 0.6205], ["O", "2i", 0.1142, 0.8358, 0.3437], ["O", "2i", 0.1961, 0.1278, 0.3246], ["O", "2i", 0.25, 0.9878, 0.6053], ["O", "2i", 0.2719, 0.3587, 0.675], ["O", "2i", 0.3578, 0.5517, 0.3309], ["O", "2i", 0.4722, 0.7655, 0.5908]], "relaxed_in": "r²SCAN+rVV10", "starting_structure": "a measured one from the Crystallography Open Database", "slab": {"atoms": 230, "thickness_A": 22.6, "surface_cell": {"a": 10.38, "b": 10.45, "gamma": 84.7}}}, "ground_state": {"method": "r²SCAN+rVV10", "program": "our DFT code", "energy_above_hull_meV_per_atom": 135, "magnetic_order_without_4f_moments": "none"}, "notes_on_the_results": {"notes": ["As cut, the slab has an electric field inside, from a polar cut or from charge that passes between its sides, and it wasn't relaxed. Another termination of this face needn't have one. Such a field tilts a slab's levels, and makes its energy depend on its thickness. So its figures are unreliable, and none is given as a value."], "on_the_method": {"known_error": "None applies, since it gives no value."}}, "run_times": {"this_property": ["The learned potential PET-OMat, first guess at the structure, which DFT may not use (46 atoms): 18 s on 4 vCPUs (Intel Xeon).", "The learned potential PET-OMat, screening and relaxations of candidate slabs, 8 runs: from 9 s (at most 128 atoms) to 21 min (at most 200 atoms, 8 faces) on 16 vCPUs, summing to 58 min.", "Our DFT code, r²SCAN+rVV10 relaxation in a fixed cell, 2 runs (4 k-points, cell with vacuum, 11 steps): 1.9 min (138 atoms) and 4.0 min (230 atoms) on 16 vCPUs (Intel Xeon).", "Our DFT code, r²SCAN+rVV10 single point, 20 runs: from 6 s (46 atoms, 24 k-points) to 32 min (276 atoms, 24 k-points, cell with vacuum) on 16 vCPUs, summing to 95 min.", "Our DFT code, r²SCAN+rVV10 single point with band energies, 3 runs: from 7 s (46 atoms, 12 k-points, bands at 1 k-point) to 2.6 min (230 atoms, 4 k-points, bands at 14 k-points, cell with vacuum) on 16 vCPUs (Intel Xeon), summing to 2.8 min.", "Our DFT code, HSE06 single point with band energies (46 atoms, 12 k-points, bands at 2 k-points): 1.9 min on 16 vCPUs (AMD EPYC).", "Our DFT code, HSE06 single point (138 atoms, 4 k-points, cell with vacuum): 3.1 h on 32 vCPUs (Intel Xeon).", "Together these used 144 vCPU-hours.", "These runs were for 5 cuts of its faces together."]}}